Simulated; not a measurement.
{"formula": "BaY2Te4", "space_group": "Cmcm", "property": "lattice thermal conductivity", "of": {"temperature_K": 300}, "method": {"name": "the phonons' Boltzmann equation with three-phonon, four-phonon and isotope scattering, and wave-like tunnelling between branches, on forces from r²SCAN+rVV10", "program": "The DFT code, phono3py 4.13 and FourPhonon 1.3, with our own scripts for the force constants", "known_error": "In our test of r²SCAN near 300 K on 44 crystals that are bonded in three dimensions, it lay typically 13% above single crystals' measured values and 50% above polycrystals', and one in ten was off by a factor of 2."}, "notes": ["The crystal is taken as perfectly ordered, and any mixing of its elements on one kind of site, as in a solid solution, would usually lower the conductivity, and greatly if their masses differ widely.", "The conductivity is a mean over directions, for the perfect lattice as it is at 0 K, whether or not that survives to this temperature.", "The force constants were fitted to the forces in 100 randomly displaced supercells, with Born charges found by perturbation theory with r²SCAN.", "The strongest bonds set the cubic forces' share, which says little of a loosely held atom.", "The carriers' medians are weighted by the heat that each mode carries, and that of the free path needn't be the product of the other two. These medians follow whichever modes still carry the heat, so more scattering can raise them.", "Branches are counted from the lowest at each wavevector.", "The phonons' mesh has 650 wavevectors, and a listed mode's share of the heat is that of all its equivalent wavevectors together. The modes nearest Γ also stand for the longer waves that the mesh misses, so their shares, and those of the lowest frequencies, depend on the mesh. The four-phonon rates are sampled at random, so the lifetime and share of a mode that is scattered mostly that way can be far off.", "Tunnelling between branches is in the conductivity, and is left out of the shares of the heat and of the medians.", "An element's sites are numbered in the order in which the structure lists them.", "Wavevectors q are in the reciprocal axes of the conventional cell.", "The values leave out spin–orbit coupling.", "The remaining notes are on the crystal's structure and ground state.", "Without spin–orbit coupling, a narrow gap in r²SCAN+rVV10 of a compound of Sb, Te, Hg or Tl can be too wide as well as too narrow.", "With spin–orbit coupling a gap in r²SCAN+rVV10 is usually too narrow, so it needn't be nearer the real one than the gap without."], "values": {"conductivity_W_per_m_K": 1.3, "conductivity_by_axis_W_per_m_K": {"a": 1.8, "b": 1.1, "c": 0.93}, "isotopically_pure_conductivity_W_per_m_K": 1.3, "conductivity_in_100_nm_grains_W_per_m_K": 1.0, "conductivity_by_axis_within_one_100_nm_grain_W_per_m_K": {"a": 1.5, "b": 0.82, "c": 0.76}, "frequency_below_which_heat_is_carried_in_100_nm_grains_cm-1": {"50%": 51, "90%": 124}, "percent_of_heat_by_the_lowest_three_branches_in_100_nm_grains": 27, "lattice_thermal_diffusivity_mm2_per_s": 1.1, "isochoric_heat_capacity_MJ_per_m3_K": 1.14, "heat_carriers": {"median_free_path_nm": 9.3, "median_speed_km_per_s": 1.4, "median_lifetime_ps": 7.3, "percent_of_heat_capacity_that_carries_half_the_heat": 2.8}, "frequency_below_which_heat_is_carried_cm-1": {"50%": 42, "90%": 114}, "percent_of_heat_by_frequency_cm-1": {"0 to 20": 22, "20 to 40": 27, "40 to 60": 17, "60 to 80": 14, "80 to 100": 7, "100 to 120": 5, "120 to 140": 3, "140 to 160": 2, "over 160": 4}, "percent_of_heat_by_branch": {"1": 9, "2": 16, "3": 12, "4": 12, "5": 5, "6": 3, "7 to 42": 44}, "modes_that_carry_the_most_heat": [{"branch": 3, "at": "q = (0, 1/5, 0)", "equivalent_wavevectors": 2, "frequency_cm-1": 15, "speed_km_per_s": 3.3, "lifetime_ps": 100, "percent_of_heat": 4.3}, {"branch": 2, "at": "q = (1/13, 1/5, 0)", "equivalent_wavevectors": 4, "frequency_cm-1": 14, "speed_km_per_s": 1.9, "lifetime_ps": 110, "percent_of_heat": 3.1}, {"branch": 4, "at": "q = (1/13, 0, 0)", "equivalent_wavevectors": 2, "frequency_cm-1": 21, "speed_km_per_s": 3.7, "lifetime_ps": 39, "percent_of_heat": 2.8}, {"branch": 3, "at": "q = (0, 0, 1/5)", "equivalent_wavevectors": 2, "frequency_cm-1": 15, "speed_km_per_s": 3.3, "lifetime_ps": 46, "percent_of_heat": 1.8}, {"branch": 4, "at": "q = (1/13, 0, 1/5)", "equivalent_wavevectors": 4, "frequency_cm-1": 27, "speed_km_per_s": 3.5, "lifetime_ps": 18, "percent_of_heat": 1.7}, {"branch": 1, "at": "q = (1/13, 1/5, 1/5)", "equivalent_wavevectors": 8, "frequency_cm-1": 16, "speed_km_per_s": 1.9, "lifetime_ps": 34, "percent_of_heat": 1.6}, {"branch": 2, "at": "q = (0, 0, 1/5)", "equivalent_wavevectors": 2, "frequency_cm-1": 9, "speed_km_per_s": 2.0, "lifetime_ps": 87, "percent_of_heat": 1.3}, {"branch": 4, "at": "q = (1/13, 1/5, 1/5)", "equivalent_wavevectors": 8, "frequency_cm-1": 32, "speed_km_per_s": 3.2, "lifetime_ps": 8.9, "percent_of_heat": 1.2}], "heat_capacity_weighted_anharmonic_linewidth_percent_of_frequency": 2.2, "cubic_forces_at_classical_thermal_displacements_percent_of_harmonic": 20, "four_phonon_percent_of_heat_carrying_phonons_scattering": 19, "tunnelling_percent_of_conductivity": 11}, "structure": {"cell": {"a": 4.476, "b": 14.545, "c": 15.217}, "sites": [["Ba", "4c", 0, 0.1104, 0.25], ["Y", "8f", 0, 0.3651, 0.0657], ["Te", "4a", 0, 0, 0], ["Te", "4c", 0, 0.4349, 0.25], ["Te", "8f", 0, 0.2694, 0.6141]], "relaxed_in": "r²SCAN+rVV10", "starting_structure": "a calculated one from the Alexandria database"}, "ground_state": {"method": "r²SCAN+rVV10", "program": "dft", "energy_above_hull_meV_per_atom": 28, "magnetic_order": "none"}, "notes_on_the_results": {"notes": ["The conductivity would be 32% higher without four-phonon scattering, and 2% lower in the relaxation-time approximation.", "Our own correction for the longest sound waves, which phono3py's mesh samples poorly, gives 9% of the conductivity.", "The grains' walls are taken to scatter every phonon. The conductivity in grains includes 0.14 W/(m K) of tunnelling, which was calculated again with the walls' scattering added to the modes' widths. The values by axis within one grain include tunnelling.", "Tunnelling isn't calculated again for the mean values without four-phonon scattering and with one isotope of each element, but is held at 0.14 W/(m K).", "By the fitted force constants, the lowest optical mode at Γ is 14 cm⁻¹, with 65% of its kinetic energy on Te (36% on Te1 and 27% on Te3), 18% on Ba and 17% on Y; and the lowest mode of the waves that double the cell, at q = (0, 0, 1/2), is 16 cm⁻¹, moving the atoms mostly along b, with 64% of its kinetic energy on Te (32% on Te3 and 23% on Te1), 22% on Y and 14% on Ba. Under 40 cm⁻¹ the fit can be off by tens of cm⁻¹, and can hide a weak instability. A mode can be low because its atoms are heavy, so these shares needn't show which atom is held most loosely.", "A separate calculation of its harmonic spectrum, by frozen waves, found no imaginary mode at its own wavevectors.", "The remaining notes are on the crystal's structure and ground state.", "The crystal lies 28 meV per atom above another structure of this formula, a measured one (COD 1521658) in space group Pnma."]}, "run_times": {"this_property": ["Drawing of randomly displaced supercells: 1 s on 4 vCPUs (AMD EPYC).", "r²SCAN+rVV10 single point, 104 runs: from 7 s (42 atoms, 4 k-points) to 1.7 min (70 atoms, 12 k-points) on 16 vCPUs, summing to 44 min.", "r²SCAN DFPT permittivity and Born charges with their ground state (14 atoms, 48 k-points, 288-point k-mesh for the density and further k-points of its own for the field's response): 3.5 min on 16 vCPUs (Intel Xeon).", "phono3py and FourPhonon, phonon Boltzmann transport with three-phonon scattering and randomly sampled four-phonon processes, after a fit of force constants to given forces (14 atoms, 650 three-phonon q-points): 3.9 min on 16 vCPUs (AMD EPYC).", "Together these used 14 vCPU-hours."]}}